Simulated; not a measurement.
{"film": "amorphous InGaZnO₄ of low density (4.75 g/cm³)", "defect": "an oxygen vacancy", "method": "Plane-wave PAW DFT in VASP 6.6.1, with the potentials In_d, Ga_d_GW, Zn, O and H, at 450 eV, in a periodic amorphous cell of about 72 metal atoms, made self-consistent at the one k-point (¼, ¼, ¼). Each run begins with a rough one in PBEsol, which in a charged cell gives a BRMIX warning, as it starts from neutral atoms. Every run is a single point at a structure that r²SCAN relaxed in our DFT code, in a cell that a learned potential had quenched. A defect's structure is a minimum from a search about one site. It needn't be the lowest there, nor its charge the stable one. The cell has one defect for about 100 O, and a uniform background cancels any charge. Its O are matched to the perfect film's by the least movement, which also names any vacant site, and a distance from the defect is from the nearest of that site and its H. r²SCAN and LAK are meta-GGAs, and HSE06 is a screened hybrid. A shift is a core electron's binding energy, as XPS sees it, less its element's mean in the perfect cell. An initial-state shift has no hole, and is that of the depth of r²SCAN's 1s level, for the metals too. A shift with the hole comes from the cost in total energy of taking an electron from one atom's O 1s, In 3d, Ga 2p or Zn 2p shell and out of the cell, while the valence electrons relax, without spin, and the atoms and the other core electrons are held. That cost less the 1s level's depth is set against its mean over eight O, or two atoms of that metal, drawn at random from the perfect cell, and the difference is added to the initial-state shift. A defect's cell is aligned with the perfect one on the levels of the half of the atoms that lie furthest from the defect. The atoms described are any hydroxyl's O, the nearest metal to any H on metal and, where electrons are trapped, the nearby metal or pair of metals whose spheres gain most s electrons in r²SCAN. Beside an H, those must also match the metals that hold the electrons in our DFT code. If that leaves no O or no metal, the most changed one is added, which is that within 4 Å whose 1s level the defect moves most, up or down. In, Ga and Zn count as bonded to O within 2.65, 2.35 and 2.5 Å, and to H within 2.45, 2.2 and 2.25, and H to O within 1.3.", "film's_making": "The film is modelled by 8 cubic, periodic and stoichiometric cells of 168 atoms, with no surface and no hydrogen of their own. A learned potential cooled each from a melt, at 10 K/ps from 1,900 to 700 K, in a swollen box that it then released, which left it less dense, with wider voids. r²SCAN relaxed the cells to zero pressure, though a cube keeps a shear stress of about 1 GPa, and aged them: it put a vacancy (neutral, and +2) or a proton at each O, or a hydride beside each metal atom, relaxed, undid that and relaxed again, and kept any form that was over 0.04 eV lower with no O–O or metal–metal bond. A wider search can still find lower ones. A sputtered or ALD film isn't made so, and its structure may differ.", "known_errors": "An initial-state shift can have the wrong sign beside a defect: in our first 450 or so defects, r²SCAN's hole added 0.4 to 1.0 eV at a hydroxyl, and took 0.3 to 1.0 eV from a metal with trapped electrons, 0.2 ± 0.1 from a hydride's metal and 0.1 ± 0.2 from an O beside a vacancy. Beside a charged defect that was alone, with no free carriers, the shifts would be roughly 0.2 eV higher for each positive charge and lower for each negative one, which can be 100% of them, and that isn't added. The few drawn atoms leave the zero of the shifts with a hole unsure by about 0.04 eV, or 8% of a shift of 0.5 eV. In five defects' cells, a cutoff of 600 eV or four k-points moved r²SCAN's shifts by at most 0.01 eV, or 2% of their mean size. Between gases, such shifts were within about 5% of those of PySCF with all electrons, though each metal had only two or three gases. No larger cell was tried, and no second code has repeated a film.", "lab_check": "Against hydroxyls' measured O 1s shifts in eight crystalline hydroxides and oxyhydroxides, r²SCAN's were 14% (0.16 eV) off on average, mostly too small, which passes our bar of 25%. LAK's and HSE06's were 12% off. In amorphous InGaZnO₄, ZnGa₂O₄ and ZnAl₂O₄, seven separations of O 1s from a metal's line, less the same in that metal's own oxide, were 92% (0.23 eV) off in r²SCAN, which misses that bar, though the sources themselves scatter by 0.1 to 0.3 eV. The shifts of metal–metal bonds in GaSe and InSe had the right sign and were 33% too small, but are too few for a test. No shift at a vacancy or a hydride was checked.", "series": "XPS shifts: oxygen vacancies in amorphous InGaZnO₄ of low density (4.75 g/cm³)", "cell": {"name": "cell 2, site 110", "atoms_with_no_defect": "In24 Ga24 Zn24 O96", "side_Å": 13.91, "film's_density_g/cm³": 4.75}, "charge": "0", "metals_about_the_vacant_site_in_the_perfect_film": "In2Ga", "atoms_within_4_Å_of_the_defect_or_described_below,_by_their_numbers_in_this_cell,_xyz_in_Å": "the vacant site: 0.00 0.00 0.00; Ga 40: 0.41 0.19 1.82; In 15: 1.88 0.06 -0.35; O 161: 0.38 -0.55 -2.31; In 14: -1.60 -0.06 -1.82; O 86: -2.11 1.31 -0.32; O 72: 0.51 -1.65 1.99; O 108: 2.05 -2.07 -0.83; O 102: -1.08 0.60 2.88; Zn 53: -1.19 2.87 -0.96; O 148: 2.30 1.57 -1.80; O 123: -2.72 -1.80 -0.99; Zn 70: 1.41 -2.97 0.89; Ga 43: 0.97 -2.33 -2.32; O 89: -0.97 1.81 -2.85; O 130: 1.63 0.82 3.02; In 11: 1.12 1.16 -3.49; O 78: 3.93 -0.28 0.24", "about_this_form": ["This form is a minimum in r²SCAN, but not in HSE06. Relaxing it in HSE06 in our DFT code led to another structure, with a move of 0.6 Å and a formation energy about 0.1 eV lower. All values here, HSE06's included, are at r²SCAN's structure."], "atoms": [{"line": "O 1s of atom 161", "is": "the most changed O within 4 Å", "neighbours_(and_how_many_O_each_metal_has)": "Ga at 1.87 Å (4 O), In at 2.09 Å (5 O), In at 2.21 Å (5 O), In at 2.54 Å (4 O)", "from_the_defect_Å": 2.4, "in_the_perfect_film": "Ga at 1.82 Å (4 O), In at 2.10 Å (5 O), In at 2.13 Å (6 O)", "moved_from_there_Å": 0.39, "initial-state_shift_in_r²SCAN_eV": 0.72, "of_which_the_change_from_the_perfect_film_eV": 0.9, "shift_with_the_hole_eV": {"r²SCAN": 0.55, "LAK": 0.56, "HSE06": 0.59}}, {"line": "In 3d of atom 15", "is": "a metal with a share of the trapped electrons", "neighbours": "O at 2.14, 2.17, 2.19 and 2.54 Å; nearest metal Ga at 2.62 Å", "from_the_defect_Å": 1.91, "in_the_perfect_film": "O at 2.09, 2.11, 2.14, 2.16 and 2.22 Å; nearest metal Ga at 2.92 Å", "moved_from_there_Å": 0.23, "s_electrons_gained_in_r²SCAN": 0.15, "initial-state_shift_in_r²SCAN_eV": 0.62, "of_which_the_change_from_the_perfect_film_eV": 0.27, "shift_with_the_hole_eV": {"r²SCAN": 0.12, "LAK": 0.14, "HSE06": 0.12}}, {"line": "Ga 2p of atom 40", "is": "a metal with a share of the trapped electrons", "neighbours": "O at 1.82, 1.85 and 1.87 Å; nearest metal In at 2.62 Å", "from_the_defect_Å": 1.87, "in_the_perfect_film": "O at 1.82, 1.82, 1.83 and 1.88 Å; nearest metal In at 2.92 Å", "moved_from_there_Å": 0.29, "s_electrons_gained_in_r²SCAN": 0.06, "initial-state_shift_in_r²SCAN_eV": -0.08, "of_which_the_change_from_the_perfect_film_eV": -0.02, "shift_with_the_hole_eV": {"r²SCAN": -0.64, "LAK": -0.68, "HSE06": -0.64}}], "other_atoms_within_4_Å": {"columns": "the atom (and its neighbours), its distance from the defect in Å, its initial-state shift in r²SCAN, and the change in that from the perfect film, in eV", "rows": ["In 14 (5 O, was 6 O) 2.42 0.66 0.71", "O 86 (InGaZn) 2.50 0.66 0.68", "O 72 (InGaZn) 2.64 -0.30 -0.06", "O 108 (In2GaZn) 3.03 0.34 -0.03", "O 102 (Ga2Zn) 3.13 0.17 -0.45", "Zn 53 (4 O) 3.25 0.45 0.23", "O 148 (In3) 3.32 0.47 -0.07", "O 123 (In2GaZn) 3.40 0.75 0.14", "Zn 70 (4 O) 3.41 -0.25 -0.02", "Ga 43 (4 O) 3.42 0.23 0.32", "O 89 (In2GaZn) 3.51 0.56 0.42", "O 130 (Ga2, was InGa2) 3.52 -0.65 -0.86", "In 11 (5 O) 3.84 0.31 0.33", "O 78 (In3) 3.95 0.15 0.06"]}, "initial-state_shifts_in_r²SCAN_of_the_cell's_95_O": {"mean_change_from_the_perfect_film_of_the_10_within_4_Å_eV": 0.07, "greatest_eV": {"here": 1.3, "at_the_same_sites_in_the_perfect_film": 1.26}, "number_over_+0.8_eV": {"here": 4, "at_the_same_sites_in_the_perfect_film": 3}}, "mean_seconds_for_one_hole_on_16_vCPUs,_with_the_last_two_starting_from_r²SCAN's_orbitals": {"the start in PBEsol": 318, "r²SCAN": 454, "LAK": 564, "HSE06": 2569}, "run_times": ["r²SCAN ground state, with core levels and field gradients, in VASP, 2 runs (167 to 168 atoms): 542 s each on 16 vCPUs (AMD EPYC, Intel Xeon).", "single points with a core hole in r²SCAN, then LAK, then HSE06, in VASP, 3 runs (167 atoms): 2,697 to 5,687 s each on 16 vCPUs (AMD EPYC, Intel Xeon).", "LAK ground state, with core levels and field gradients, in VASP (167 atoms): 1,284 s on 16 vCPUs (AMD EPYC).", "HSE06 ground state, with core levels and field gradients, in VASP (167 atoms): 4,522 s on 16 vCPUs (AMD EPYC)."]}